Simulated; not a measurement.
{"formula": "HgCr2Se3S", "space_group": "Imm2", "property": "magnetocrystalline anisotropy and orbital moments", "method": {"name": "r²SCAN with spin–orbit coupling, in the projected form, by second variation, without the spins' canting", "program": "dft", "known_error": "On insulators with first-row d³ or high-spin d⁵ ions in our tests, it missed the measured anisotropy by up to 0.35 meV per magnetic atom. On eight of those in the DFT code, second variation missed by up to 0.13 meV, which was half of that crystal's measured value, and gave the wrong sign for one with a tiny anisotropy. r²SCAN has no unique form for spins that can tilt. On 60 random magnets with small cells, in the DFT code but with older PAW data and coarser k-meshes, the spin–orbit part in its multicollinear form, which we trust less, differed from the projected form's by a median of 21%, and had the other sign for 6."}, "notes": ["With so heavy an element, second variation can be a third off a self-consistent result.", "The anisotropy is for 0 K, and includes the dipolar energy. We haven't tested the orbital moments against measurements.", "An element's sites are numbered as they come in the structure.", "The remaining notes are on the crystal's structure and ground state.", "r²SCAN can choose the wrong magnetic order, or give one to a crystal that really has none."], "caution": "Some of these results are doubtful; see the notes after them.", "values": {"anisotropy_constant_MJ_per_m3": 0.012, "anisotropy_energy_meV_per_magnetic_atom": 0.0058, "easy_axis": "c", "hard_axis": "a", "direction_is_clear_of_the_known_error": false, "spin_magnetisation_T": 0.46, "orbital_moments_μB": {"spins along c": {"Cr1": -0.003, "Cr2": -0.015, "Se1": 0.003, "Se2": 0.003, "Se3": 0.003}, "spins along b": {"Cr1": -0.009, "Cr2": -0.008, "Se1": 0.002, "Se2": 0.004, "Se3": 0.004}}}, "structure": {"cell": {"a": 7.576, "b": 7.541, "c": 10.701}, "sites": [["Hg", "2a", 0, 0, 0], ["Hg", "2b", 0, 0.5, 0.2237], ["Cr", "4c", 0.2517, 0, 0.3507], ["Cr", "4d", 0, 0.2571, 0.6051], ["Se", "4c", 0.2169, 0, 0.5866], ["Se", "4d", 0, 0.2219, 0.3676], ["Se", "4d", 0, 0.2749, 0.8426], ["S", "4c", 0.2869, 0, 0.1239]], "relaxed_in": "r²SCAN", "starting_structure": "a calculated one from the Materials Project"}, "ground_state": {"method": "r²SCAN", "program": "dft", "energy_above_hull_meV_per_atom": 9, "magnetic_order": "ferromagnetic"}, "notes_on_the_results": {"notes": ["Spin–orbit coupling is added to the collinear state by second variation. In r²SCAN the spin moments within atomic spheres are Cr1 2.85, Cr2 2.87, Se1 −0.10, Se2 −0.09, Se3 −0.09, S −0.07 μB. Without spin–orbit coupling, and on a rough k-mesh, the gap is about 0.1 eV.", "The easiest direction comes out as c. Spins along b cost 0.0058 meV per magnetic atom more, and along a, the hardest, 0.0100. The barrier between the first two is K = 0.0122 MJ/m³, to within about 0.0204 from the k-points and their smearing. K is too near its error, so which direction is easier isn't settled.", "In meV per magnetic atom, the energy along b less that along c is made of +0.0058 from spin–orbit coupling in second variation and +0.0000 from the dipolar fields between the atoms (without a sample's shape). Half the change in each element's spin–orbit energy is Hg −0.0045, Cr +0.0034, Se +0.0071, S −0.0008. That splits what two elements cause together equally between them, and would add up to the first part if second order were exact.", "Orbital moments are means over a site's atoms, projected on orthogonalised (Löwdin) atomic orbitals, in second variation, and positive where parallel to the atom's spin.", "The anisotropy field 2|K|/M would be 0.067 T and the hardness 0.27, but no field, magnetic hardness or energy product is given as a value, since K's sign isn't settled.", "The dipolar part is summed over the spin density of the run without spin–orbit coupling. It leaves out each atom's field on itself, taking an atom to be all the points that lie nearest to it. With touching spheres as the atoms, it would be +0.0001 meV per magnetic atom, in place of +0.0000.", "In its projected form, r²SCAN sees the spin density only along the direction that is being tested, so a tilt of the spins away from that direction has no exchange field. Symmetry lets the spins cant when they lie along some of these directions. The projected form leaves out the energy of that canting, which can exceed the whole anisotropy, and reverse its sign. Second variation in the multicollinear form, which includes canting but can also give an ion a false anisotropy, above all one of spin ½, would make the whole energy along b less that along c +0.0048 meV per magnetic atom, in place of +0.0058.", "The finest k-mesh has 1,000 points, with a smearing of 0.1 eV. The directions are compared by their free energies at that smearing. Summing the second variation by tetrahedra, which have no smearing but converge more slowly with the k-mesh, would make the whole energy along b less that along c +0.0044 meV per magnetic atom, in place of +0.0058. The PAW data and the cutoff, of 528 eV, are the defaults of the DFT code.", "The remaining notes are on the crystal's structure and ground state.", "The gap depends on the magnetic order: on the k-points of the final runs in r²SCAN, an order with opposed spins at +11.5 meV per Cr has a gap of about 0.8 eV, where the given order has none.", "Calculated moments can open a gap as narrow as this crystal's in one that is really a metal, as r²SCAN's do in TaSe₂, though a real gap may also be wider."]}, "run_times": {"this_property": ["r²SCAN single point (14 atoms, 5×5×5 k-mesh, spin-polarised): 54 s on 8 vCPUs (Intel Xeon).", "NumPy and SciPy, dipolar sum over the spin density: 9 s on 8 vCPUs (Intel Xeon).", "r²SCAN single point with force-theorem magnetic anisotropy, continued from the converged state, 2 runs (14 atoms, 5×5×5 k-mesh, 10×10×10 k-mesh for the non-self-consistent bands, spin-polarised): 6.1 to 7.0 min each on 8 vCPUs (Intel Xeon).", "Together these used 1.9 vCPU-hours."]}}